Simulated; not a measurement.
{"formula": "MgNb4O10", "space_group": "P1", "property": "Seebeck coefficient against doping and temperature", "of": {"carriers": "electrons"}, "method": {"name": "Boltzmann equation at a constant relaxation time, on HSE06's bands with spin–orbit coupling, as our own script fitted them to its levels and r²SCAN's", "program": "The DFT code and BoltzTraP2 26.3.1", "known_error": "In our tests on 16 doped crystals with gaps under 1 eV in r²SCAN, it missed 66 measured coefficients by 20 μV/K in the median, and nine in ten by under 70."}, "notes": ["Each mass is that of one parabolic band with as many electrons and the same conductivity or Seebeck coefficient. Those are of the electrons alone, and count the undoped crystal's own among them.", "While one sign of carrier conducts, the coefficient depends on how the relaxation time changes with energy, and not on its length. The second set of values has scattering in proportion to the density of states, which in doped crystals missed measurements by more, nearly always falling short, and sometimes had the wrong sign.", "The highest power factor is sought among the dopings of 10¹⁷ to 10²¹ per cm³ that give the coefficient the carriers' own sign, and leave the Fermi level within 0.5 eV of the gap.", "Doping only moves the Fermi level in the static crystal's bands, which is crude at 10²¹ per cm³. Phonon drag and polarons are left out, and whether the crystal can be so doped or so heated isn't calculated."], "caution": "Some of these results are doubtful; see the notes after them.", "values": {"net_doping_per_cm3": [1e+18, 1e+19, 1e+20, 1e+21], "seebeck_coefficient_microvolt_per_K": {"300 K": [-604, -406, -214, -57], "600 K": [-681, -483, -286, -104], "900 K": [-684, -526, -328, -140]}, "seebeck_coefficient_with_scattering_by_density_of_states_microvolt_per_K": {"300 K": [-555, -359, -175, -38], "600 K": [-642, -444, -249, -70], "900 K": [-666, -485, -288, -97]}, "seebeck_coefficient_by_axis_microvolt_per_K": {"best conducting": {"300 K": [-608, -411, -219, -62], "600 K": [-688, -490, -293, -111], "900 K": [-714, -532, -335, -145]}, "second": {"300 K": [-602, -404, -212, -50], "600 K": [-674, -476, -278, -91], "900 K": [-643, -513, -316, -123]}, "third": {"300 K": [-575, -377, -184, -43], "600 K": [-661, -463, -269, -122], "900 K": [-668, -557, -365, -218]}}, "conductivity_over_relaxation_time_1e18_per_ohm_m_s": {"300 K": [0.026, 0.26, 2.5, 22], "600 K": [0.023, 0.23, 2.3, 20], "900 K": [0.022, 0.2, 2.0, 17]}, "conductivity_over_relaxation_time_by_axis_1e18_per_ohm_m_s": {"best conducting": {"300 K": [0.041, 0.41, 4.1, 38], "600 K": [0.039, 0.39, 3.8, 35], "900 K": [0.038, 0.35, 3.5, 32]}, "second": {"300 K": [0.032, 0.32, 3.1, 25], "600 K": [0.028, 0.28, 2.7, 22], "900 K": [0.026, 0.23, 2.3, 19]}, "third": {"300 K": [0.0035, 0.034, 0.32, 1.8], "600 K": [0.0025, 0.025, 0.24, 1.8], "900 K": [0.0025, 0.022, 0.21, 2.0]}}, "undoped_seebeck_coefficient_microvolt_per_K": {"600 K": -537, "900 K": -419}, "undoped_seebeck_coefficient_with_scattering_by_density_of_states_microvolt_per_K": {"600 K": -903, "900 K": -635}, "undoped_seebeck_coefficient_by_axis_microvolt_per_K": {"best conducting": {"600 K": -310, "900 K": -682}, "second": {"600 K": -860, "900 K": -181}, "third": {"600 K": 64, "900 K": -119}}, "undoped_conductivity_over_relaxation_time_1e18_per_ohm_m_s": {"600 K": 7.8e-05, "900 K": 0.0072}, "undoped_conductivity_over_relaxation_time_by_axis_1e18_per_ohm_m_s": {"best conducting": {"600 K": 0.00012, "900 K": 0.01}, "second": {"600 K": 0.00011, "900 K": 0.01}, "third": {"600 K": 1.3e-05, "900 K": 0.0011}}, "undoped_carriers_of_each_sign_per_cm3": {"600 K": 2500000000000000.0, "900 K": 2.7e+17}, "fermi_level_above_the_conduction_band_bottom_eV": {"300 K": [-0.11, -0.05, 0.01, 0.15], "600 K": [-0.29, -0.17, -0.04, 0.13], "900 K": [-0.48, -0.3, -0.12, 0.1]}, "conductivity_mass_in_electron_masses": {"300 K": [1.1, 1.1, 1.1, 1.3], "600 K": [1.2, 1.2, 1.2, 1.4], "900 K": [1.4, 1.4, 1.4, 1.6]}, "seebeck_mass_in_electron_masses": {"300 K": [2.4, 2.4, 2.3, 1.9], "600 K": [2.1, 2.1, 2.1, 1.9], "900 K": [2.0, 2.0, 2.0, 1.8]}, "highest_power_factor_over_relaxation_time_1e10_W_per_m_K2_s": {"300 K": 13, "600 K": 26, "900 K": 36}, "doping_at_that_power_factor_per_cm3": {"300 K": 2e+20, "600 K": 4e+20, "900 K": 6e+20}, "seebeck_coefficient_at_that_power_factor_microvolt_per_K": {"300 K": -152, "600 K": -170, "900 K": -175}, "gap_of_these_bands_eV": 1.26}, "structure": {"cell": {"a": 5.039, "b": 5.611, "c": 6.912, "alpha": 76.69, "beta": 69.39, "gamma": 89.98}, "sites": [["Mg", "1a", 0, 0, 0], ["Nb", "1a", 0.1622, 0.4451, 0.622], ["Nb", "1a", 0.3569, 0.8457, 0.2815], ["Nb", "1a", 0.6344, 0.9206, 0.6842], ["Nb", "1a", 0.8945, 0.3805, 0.2152], ["O", "1a", 0.0092, 0.7988, 0.5482], ["O", "1a", 0.1009, 0.6856, 0.152], ["O", "1a", 0.1836, 0.1492, 0.1722], ["O", "1a", 0.3173, 0.1258, 0.7225], ["O", "1a", 0.4191, 0.6434, 0.7139], ["O", "1a", 0.5061, 0.4953, 0.3418], ["O", "1a", 0.6364, 0.0183, 0.3372], ["O", "1a", 0.6566, 0.893, 0.9549], ["O", "1a", 0.8968, 0.2857, 0.5336], ["O", "1a", 0.8963, 0.3755, 0.9439]], "relaxed_in": "r²SCAN", "starting_structure": "a calculated one from the Materials Project"}, "ground_state": {"method": "r²SCAN", "program": "dft", "energy_above_hull_meV_per_atom": 73, "magnetic_order": "none"}, "notes_on_the_results": {"notes": ["The bands are r²SCAN's, corrected by a fit to HSE06's own levels at 49 k-points. Near the edges the fit misses a point that is left out of it by about 4 meV, on average.", "The bands have a gap of 1.26 eV.", "Within 0.3 eV of their bottom, the conduction bands have minima at a point near k = (0.18, 0.15, −0.32) (2 valleys). Here k is in the reciprocal axes of the conventional cell. Valleys with a barrier of under 15 meV between them count as one. Where two bands cross, the interpolation can make the crossing look like a valley.", "The sums count the calculated bands' states within 1.2 eV of the band edges, with BoltzTraP2's limit on the Fermi function's argument (fd._FD_XMAX) set to 60. For the second set, our script finds the mean squared velocity at each energy in bins of 0.005 meV, on up to eight randomly shifted k-meshes.", "BoltzTraP2 interpolated the bands from 384 k-points that symmetry leaves distinct, and misses further points near the edges by about 1 meV. As a check, the sums were repeated with those further points in the interpolation, with other random shifts. That changes the given tables of Seebeck coefficients and conductivities by 5% or less, with a coefficient's size taken as at least 86 μV/K and at most 500.", "The undoped crystal's own electrons and holes change the coefficient by 10 μV/K or more up to 10¹⁸ per cm³ at 900 K, and the second set's often at heavier doping and lower temperature too. Those values hang on the gap, and on giving electrons and holes the same relaxation time.", "The undoped values hang on the gap, and the coefficient above all on the assumption that electrons and holes have the same relaxation time. At 600 K they hold only for a perfect crystal, since a real one's defects can outnumber so few carriers. At 300 K so few carriers cross the gap that they aren't given.", "The values without an axis are for grains of all orientations side by side. In so low a symmetry the axes are the conductivity's principal ones, which are found anew at each doping and temperature. It can conduct under 5% as well along the third as it does at best, so the coefficient there is of little use, and a few carriers of the other sign can set it.", "The remaining notes are on the crystal's structure and ground state.", "Learned potentials relaxed some other structures of this formula and put them higher, and DFT didn't calculate them, so one may still be lower.", "At its size, the gap in r²SCAN is typically 20 to 40% too narrow, by our tests, and can be under half the real one."]}, "run_times": {"this_property": ["r²SCAN+SOC single point with band energies, 7 runs (15 atoms, 120 k-points): from 29 s (bands at 19 k-points) to 51 s (bands at 104 k-points) on 16 vCPUs (AMD EPYC), summing to 4.8 min.", "Gaussian-process model of a hybrid's correction to the bands, 3 runs: 2 to 3 s each on 4 vCPUs (AMD EPYC), summing to 8 s.", "HSE06+SOC single point with band energies, 2 runs (15 atoms, 36 k-points, light settings): 2.3 min (bands at 12 k-points) and 2.9 min (bands at 18 k-points) on 16 vCPUs (AMD EPYC).", "BoltzTraP2, band interpolation and Boltzmann transport, 2 runs (15 atoms, 10 bands): 21 s (384 irreducible k-points) and 21 s (424 irreducible k-points) on 4 vCPUs (AMD EPYC).", "BoltzTraP2, band interpolation and search for valleys (15 atoms, 10 bands, 384 irreducible k-points): 3 s on 4 vCPUs (AMD EPYC).", "Together these used 2.7 vCPU-hours."]}}